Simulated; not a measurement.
{"formula": "Mg2NiPdAs2", "space_group": "Ibam", "property": "relaxed structure and formation energy", "method": {"name": "r²SCAN", "program": "dft", "known_error": "On compounds other than oxides and halides in our tests, it missed measured formation enthalpies by 0.06 eV per atom and volumes by 1.6% on average. Its competing phases and elements may have used any of our builds. Put on one zero, their energies agreed within 0.13 meV per atom in nine of ten, but about one magnetic run in fifty ended in another state."}, "notes": ["A learned potential took the relaxation's first steps, and DFT finished it. No distortion of lower symmetry was looked for, except any that an order of spins or orbitals brings, so the crystal may be unstable against one.", "The hull is built from a list of measured and predicted phases of these elements, in the same method. Most of those were relaxed by a learned potential and then loosely by DFT, which in a few left the potential's cell as it was.", "In our tests the cohesive energies of 22 transition metals missed by 0.4 eV per atom on average, and a compound carries its elements' errors in proportion.", "The states at the Fermi level are averaged over about 0.1 eV.", "Our list of phases has no other structure of this formula, so none was compared."], "structure": {"cell": {"a": 5.756, "b": 12.09, "c": 5.729}, "sites": [["Mg", "8j", 0.2378, 0.3444, 0], ["Ni", "4a", 0, 0, 0.25], ["Pd", "4b", 0.5, 0, 0.25], ["As", "8j", 0.2176, 0.1239, 0]], "relaxed_in": "r²SCAN", "before_relaxation": {"source": "a calculated one from the Alexandria database", "space_group": "Ibam", "cell": {"a": 5.826, "b": 12.171, "c": 5.797}, "sites": [["Mg", "8j", 0.2386, 0.3446, 0], ["Ni", "4a", 0, 0, 0.25], ["Pd", "4b", 0.5, 0, 0.25], ["As", "8j", 0.2187, 0.1236, 0]]}}, "values": {"formation_energy_eV_per_atom": -0.548, "energy_above_hull_meV_per_atom": 58, "cohesive_energy_eV_per_atom": 3.53, "band_gap_eV": 0.0, "states_at_fermi_level_per_eV_per_atom": 0.38, "unenhanced_sommerfeld_coefficient_mJ_per_K2_per_mol_of_atoms": 0.9, "density_g_per_cm3": 6.06, "volume_Å3_per_atom": 16.61, "magnetic_order": "none", "dimensions_of_bonding": 3, "is_polar": false, "nearest_neighbours_Å": {"Ni–As": 2.42, "Pd–As": 2.63, "Mg–As": 2.67}, "neighbours": {"Mg": "5 As at 2.67 to 3.02 Å, 2 Pd at 2.73 Å and 2 Ni at 2.81 Å [1 more As at 3.39 Å]", "Ni": "4 As at 2.42 Å, 4 Mg at 2.81 Å, 2 Ni at 2.86 Å and 2 Pd at 2.88 Å [NiAs₄ tetrahedron, angles 104 to 118°]", "Pd": "4 As at 2.63 Å, 4 Mg at 2.73 Å, 2 Pd at 2.86 Å and 2 Ni at 2.88 Å [PdAs₄ tetrahedron, angles 104 to 114°]", "As": "2 Ni at 2.42 Å, 2 Pd at 2.63 Å and 5 Mg at 2.67 to 3.02 Å"}, "shortest_distances_of_other_pairs_Å": {"Mg–Mg": 3.66}, "lowest_mixture_of_other_formulas": [{"formula": "Mg3As2", "space_group": "Ia-3", "share_of_atoms": 0.445, "formation_energy_eV_per_atom": -0.794, "structure_is_from": "the Materials Project"}, {"formula": "Ni11As8", "space_group": "P4_12_12", "share_of_atoms": 0.287, "formation_energy_eV_per_atom": -0.309, "structure_is_from": "the Materials Project"}, {"formula": "Mg2Pd5As", "space_group": "Pbam", "share_of_atoms": 0.264, "formation_energy_eV_per_atom": -0.615, "structure_is_from": "Alexandria"}, {"formula": "NiPd2As2", "space_group": "Ibam", "share_of_atoms": 0.004, "formation_energy_eV_per_atom": -0.381, "structure_is_by_analogy": true}], "energy_above_that_mixture_meV_per_atom": 58}, "notes_on_the_results": {"notes": ["Through its 5 As, Mg shares edges with 8 Mg, 2 Ni and 2 Pd, and corners with 4 Mg (Mg–As–Mg 162 to 165°), 6 Ni and 6 Pd. Through its 4 As, Ni shares edges with 4 Mg, 2 Ni and 2 Pd, and corners with 12 Mg and 4 Pd. Through its 4 As, Pd shares edges with 4 Mg, 2 Ni and 2 Pd, and corners with 12 Mg and 4 Ni.", "The formation energy is relative to hcp Mg, ferromagnetic fcc Ni, fcc Pd (ferromagnetic in r²SCAN, unlike the real metal; the moments lower that metal by about 10 meV per Pd atom) and black As (not its usual form).", "No lower state came from starting with parallel or opposed spins."]}, "run_times": {"relaxation_and_ground_state": ["The learned potential PET-OMat, first guess at the structure, which DFT may not use (12 atoms): 11 s on 4 vCPUs (AMD EPYC).", "r²SCAN single point, 8 runs (12 atoms): from 9 s (144 k-points, light settings) to 29 s (144 k-points, spin-polarised, light settings) on 4 vCPUs (AMD EPYC), summing to 2.3 min.", "r²SCAN single point, 4 runs (24 atoms, spin-polarised, light settings): from 16 s (72 k-points) to 49 s (108 k-points) on 16 vCPUs (AMD EPYC), summing to 2.0 min.", "r²SCAN relaxation (12 atoms, 200 k-points, 5 steps): 13 s on 16 vCPUs (AMD EPYC).", "r²SCAN single point with band energies (12 atoms, 245 k-points, bands at 171 k-points): 17 s on 16 vCPUs (AMD EPYC).", "Together these used 51 vCPU-minutes."]}}